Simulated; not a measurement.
{"formula": "Sr4FeMoO8", "space_group": "C2/m", "property": "electronic permittivity and Born charges", "method": {"name": "HSE06 perturbation theory, with the ions held, on the structure from r²SCAN+U (U = 2.5 eV on Fe and 2.7 eV on Mo), in its magnetic order and averaged over that order's domains", "program": "dft", "known_error": "In our tests of HSE06 on 15 magnetic insulators, beside four in which it gave no value or didn't finish, the electronic permittivity was typically 6% from the measured one, and no crystal's mean error was much over 10%, except in two compounds of Eu, whose values were 20 and 51% too high, but no tested crystal had a moment on a 4d or 5d metal."}, "notes": ["The indices and the reflectance, at normal incidence, hold well below the gap and above the vibrations, and the polarisability is by Clausius and Mossotti's relation. A single permittivity is a mean over directions, and the single index and the reflectance follow from the mean electronic permittivity. The principal indices are listed lowest first, and the birefringence is their spread.", "Tensors have x along a and y in the plane of a and b, and a Born tensor is that of the atom at its site's listed position, with a row for each direction of the field. An element's sites are numbered in the structure's order.", "The structure's stability wasn't tested in HSE06.", "The remaining notes are on the crystal's structure and ground state.", "The gap in r²SCAN+U may be too narrow, but a U on Mo or W can also open a gap in a crystal that is really a metal.", "r²SCAN+U can choose the wrong magnetic order, or give one to a crystal that really has none.", "With a U, an order of the d orbitals can distort a crystal far more than it really does."], "caution": "Some of these results are doubtful; see the notes after them.", "values": {"electronic_permittivity": 4.43, "refractive_index": 2.11, "principal_refractive_indices": [2.066, 2.086, 2.165], "birefringence": 0.099, "reflectance_below_the_gap": 0.127, "electronic_polarisability_Å3_per_formula_unit": 24.9, "electronic_permittivity_tensor": [[4.52, 0, -0.17], [0, 4.27, 0], [-0.17, 0, 4.51]], "born_charges_e": [{"site": "Sr1", "mean": 2.47, "tensor": [[2.22, 0, 0.05], [0, 2.71, 0], [-0.05, 0, 2.49]]}, {"site": "Sr2", "mean": 2.52, "tensor": [[2.56, 0, -0.02], [0, 2.74, 0], [0.07, 0, 2.26]]}, {"site": "Fe", "mean": 4.69, "tensor": [[5.1, 0, -0.48], [0, 3.81, 0], [-0.38, 0, 5.16]]}, {"site": "Mo", "mean": 6.52, "tensor": [[7.09, 0, 0.74], [0, 5.43, 0], [0.72, 0, 7.05]]}, {"site": "O1", "mean": -2.59, "tensor": [[-2.25, 0, 0.02], [0, -3.29, 0], [0.01, 0, -2.23]]}, {"site": "O2", "mean": -2.44, "tensor": [[-1.75, 0, -0.09], [0, -3.8, 0], [-0.09, 0, -1.78]]}, {"site": "O3", "mean": -2.75, "tensor": [[-3.45, 0, 1.51], [0, -1.45, 0], [1.49, 0, -3.35]]}, {"site": "O4", "mean": -2.82, "tensor": [[-3.42, 0, -1.6], [0, -1.53, 0], [-1.6, 0, -3.5]]}]}, "structure": {"cell": {"a": 5.536, "b": 12.728, "c": 5.537, "beta": 90.97}, "sites": [["Sr", "4g", 0, 0.3519, 0], ["Sr", "4h", 0, 0.1462, 0.5], ["Fe", "2a", 0, 0, 0], ["Mo", "2d", 0, 0.5, 0.5], ["O", "4g", 0, 0.1615, 0], ["O", "4h", 0, 0.3397, 0.5], ["O", "4i", 0.2458, 0, 0.7454], ["O", "4i", 0.2613, 0, 0.2546]], "relaxed_in": "r²SCAN+U (U = 2.5 eV on Fe and 2.7 eV on Mo)", "starting_structure": "a calculated one from the Materials Project"}, "ground_state": {"method": "r²SCAN+U", "program": "dft", "energy_above_hull_meV_per_atom": 0, "magnetic_order": "antiferromagnetic"}, "notes_on_the_results": {"notes": ["Where the gap without exact exchange is narrow or closed, as it is here, HSE06's electronic permittivity can be far off.", "The remaining notes are on the crystal's structure and ground state.", "The crystal's relaxation began in space group Cmmm with 14 atoms in the primitive cell, and didn't keep that symmetry."]}, "run_times": {"this_property": ["HSE06 single point (28 atoms, 24 k-points, spin-polarised): 24 min on 16 vCPUs (Intel Xeon).", "HSE06 DFPT permittivity and Born charges with their ground state (28 atoms, 24 k-points, further k-points of its own for the field's response, spin-polarised): 24 min on 32 vCPUs (Intel Xeon).", "Together these used 19 vCPU-hours."]}}